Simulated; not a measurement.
{"formula": "NbPd14Au", "space_group": "P4/mmm", "property": "electric field gradients and quadrupole couplings", "method": {"name": "r²SCAN", "program": "our DFT code", "known_error": "These runs use's own PAW data, which differ from the ground state's."}, "notes": ["The gradients are for atoms at rest. Vzz is the tensor's principal value of largest size. A coupling is the size of eQVzz/h, for the isotope's tabulated quadrupole moment Q (Stone, IAEA, INDC(NDS)-0833, 2021). A site's number counts its element's sites in the structure's order.", "Spin–orbit coupling is left out, which can move the gradients at and beside Au. In our tests it moved some heavy elements' by next to nothing, and Bi's in Bi₂Se₃ by over half."], "caution": "Some of these results are doubtful; see the notes after them.", "structure": {"cell": {"a": 5.608, "c": 7.729}, "sites": [["Nb", "1a", 0, 0, 0], ["Pd", "1b", 0, 0, 0.5], ["Pd", "1d", 0.5, 0.5, 0.5], ["Pd", "2e", 0, 0.5, 0.5], ["Pd", "2f", 0, 0.5, 0], ["Pd", "8r", 0.2452, 0.2452, 0.2467], ["Au", "1c", 0.5, 0.5, 0]], "relaxed_in": "r²SCAN", "starting_structure": "a calculated one from the Alexandria database"}, "values": {"sites": {"Nb": {"Vzz_1e21_V_per_m2": -2.95, "asymmetry": 0.0, "isotope": "93Nb", "quadrupole_coupling_size_MHz": 22.8, "highest_NQR_line_MHz": 3.81}, "Pd1": {"Vzz_1e21_V_per_m2": -1.4, "asymmetry": 0.0, "isotope": "105Pd", "quadrupole_coupling_size_MHz": 22.3, "highest_NQR_line_MHz": 6.69}, "Pd2": {"Vzz_1e21_V_per_m2": -2.84, "asymmetry": 0.0, "isotope": "105Pd", "quadrupole_coupling_size_MHz": 45.4, "highest_NQR_line_MHz": 13.6}, "Pd3": {"Vzz_1e21_V_per_m2": 1.14, "asymmetry": 0.99, "isotope": "105Pd", "quadrupole_coupling_size_MHz": 18.2, "highest_NQR_line_MHz": 4.83}, "Pd4": {"Vzz_1e21_V_per_m2": 9.14, "asymmetry": 0.09, "isotope": "105Pd", "quadrupole_coupling_size_MHz": 146, "highest_NQR_line_MHz": 43.7}, "Pd5": {"Vzz_1e21_V_per_m2": 6.28, "asymmetry": 0.06, "isotope": "105Pd", "quadrupole_coupling_size_MHz": 100, "highest_NQR_line_MHz": 30.1}, "Au": {"Vzz_1e21_V_per_m2": 3.26, "asymmetry": 0.0, "Vzz_axis": "along c", "isotope": "197Au", "quadrupole_coupling_size_MHz": 43.1, "highest_NQR_line_MHz": 21.6}}}, "ground_state": {"method": "r²SCAN", "program": "our DFT code", "energy_above_hull_meV_per_atom": 24, "magnetic_order": "none"}, "notes_on_the_results": {"notes": ["By Löwdin's projections in our DFT code, Au's d orbitals hold 9.69 electrons, and dxy + dx²−y² − (dxz + dyz)/2 − dz² is +0.01, with z along the axis of Vzz. These counts move charge from anions to cations, so they compare only between sites with like neighbours, and to about 0.03 electron. A positive imbalance makes Vzz more positive, but uneven p orbitals, which aren't counted, often outweigh it.", "The gradient at Pd1, Pd2, Pd3, Pd4 and Pd5 is what is left of large parts that cancel. In our repeats of gradients over 0.3 × 10²¹ V/m² that passed our other checks, our DFT code's and VASP's sizes differed by over a quarter at 3 of 36 sites of Pd.", "The gradient at Au is less sure than the known error says. Those of linear gold(I) were 11 to 38% too small, and those of square-planar gold(III) up to 1.9 mm/s off, most of all where the measured one is near zero.", "At Nb, Pd1, Pd2, Pd3, Pd4 and Pd5, a coarser mesh of k-points may change the gradient by up to a quarter, or by 0.04 × 10²¹ V/m² where it is small.", "Where the asymmetry is near 1, Vzz's sign and axis say little."]}, "run_times": {"this_property": ["Our DFT code, r²SCAN single point with electric field gradients (16 atoms, 768 k-points): 1.8 min on 4 vCPUs (Intel Xeon).", "Our DFT code, r²SCAN single point with electric field gradients on a coarser k-mesh as a check (16 atoms, 392 k-points): 56 s on 4 vCPUs (Intel Xeon).", "Our DFT code, r²SCAN single point (16 atoms, 864 k-points): 56 s on 16 vCPUs (Intel Xeon).", "Together these used 26 vCPU-minutes."]}}